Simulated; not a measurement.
{"reaction": "PH2Ph → PH + C6H6", "what": "Reductive elimination of H–Ph from phenylphosphine, in the gas", "ligands": {"Ph": "phenyl"}, "about": "Each species is calculated as one uncharged molecule in vacuum, in its lowest form found, whatever its form in a real solid, liquid or vapour. Molecules are chosen to fill series, and some have never been made.", "series": ["Reductive elimination of H–Ph from MH2Ph, in the gas", "Reductive elimination of H–X from PH2X, in the gas"], "method": {"program": "The DFT code, in Gaussian basis sets, with all electrons and scalar relativity (X2C).", "structures": "Shapes, conformers and spins were searched with the learned potential OrbMol-v2. The lowest few of each spin were then relaxed in PBE0-D3(BJ), which also gave the harmonic vibrations. That used x2c-TZVPPall on C and H, and the energies' basis on other atoms.", "energies": "Single points on those structures, each with a search for lower electronic states, in x2c-TZVPPall (quadruple zeta from K on) with added diffuse functions, and with no counterpoise correction. Open shells are unrestricted, and so is a singlet where that lowers it. Each species has the spin that is lowest in ωB97M-V, which is the main method. ωB97M(2) is a double hybrid.", "CCSD(T)": "On restricted Hartree–Fock orbitals, in x2c-TZVPPall, plus MP2's change on going to x2c-QZVPPall with added diffuse functions. Hf to Hg instead have cc-pwCVTZ-PP and cc-pwCVQZ-PP, with core potentials. The valence is correlated, with any shells just under it, and the rest is frozen. It isn't extrapolated to a complete basis.", "thermal_terms": "An ideal gas at 1 bar, of rigid rotors with PBE0-D3(BJ)'s unscaled harmonic vibrations. The entropy of modes under about 100 cm⁻¹ is damped by Grimme's formula. Only one conformer counts, so entropies and free energies of floppy molecules are rough. All the methods share these terms, and the spin–orbit shift.", "charges_and_bond_orders": "Intrinsic charges and spin populations come from the DFT code's own form of intrinsic atomic orbitals, and bond orders are Wiberg–Mayer indices in similar orbitals.", "spin_orbit_coupling": "Only degenerate radicals' first-order lowering is counted, from their PBE0 orbitals, or for a free atom from the DFT code's built-in PBE atom."}, "check_against_measurements": "This reaction counts as unchecked, as the check had too few cases like it. On 16 measured enthalpies of reductive elimination (of H2, CH4, SiH4 or a halogen, mostly from groups 13 and 14), ωB97M-V is off by a mean of 11 kJ/mol (3.7%), and passes the marks that were set beforehand.", "check_of_the_search": "Of 139 random reactions that were searched again, with 2.5 times the effort and other random starts, 0 of 263 species and 2 of 32 saddles came out over 4 kJ/mol lower. The largest fall in a barrier was 41 kJ/mol (13%). The reaction enthalpies moved by a mean of 0.1 kJ/mol (0.04%). That leaves out 1 whose repeat hadn't ended.", "doubts": ["Some of these results are doubtful; see the notes after them."], "products_less_reactants": {"enthalpy_at_298_K_kJ_per_mol": {"ωB97M-V": 202.1, "PBE0-D3(BJ)": 195.6, "r²SCAN-D4": 188.6, "ωB97M(2)": 198.3, "CCSD(T)": 188.9}, "agreement": "The 5 values agree on its sign. They span 13 kJ/mol, or 7% of ωB97M-V's.", "its_parts_kJ_per_mol": {"ωB97M-V electronic energy": 205.0, "spin–orbit shift": 0.0, "PBE0-D3(BJ) zero-point energy": -5.7, "heating to 298 K": 2.8}, "PBE0-D3(BJ)_entropy_at_298_K_J_per_mol_K": 119, "ωB97M-V_Gibbs_energy_at_1_bar_kJ_per_mol": {"298 K": 166, "500 K": 141, "700 K": 117}, "D3(BJ)_dispersion's_part_of_PBE0's_value_kJ_per_mol": 9.3}, "barrier": {"path": "One step, in the reactant's spin, in which a hydrogen moves from the centre to the ligand, which leaves. No other mechanism was searched, and one may be faster. No saddle in the product's spin was searched, nor the crossing to it, so the real rate may be higher or lower by powers of ten.", "search": "It's the lowest found in 32 tries with the learned potential OrbMol-v2, refined in PBE0-D3(BJ). Only the potential's own saddle, which lies close by, was followed downhill to both sides.", "check_against_measurements": "This reaction counts as unchecked, as the check had too few cases like it. A check on 9 measured activation energies (of β-hydride elimination from alkyls of B, Al and Ga, and of the decay of SiH4, Si2H6 and GeH4) missed its marks, as only 5 gave a saddle in PBE0. With ωB97M-V added for such saddles, 9 of the same cases give one, and ωB97M-V is off by a mean of 10 kJ/mol (6.3%), and most on Si2H6, whose saddle lies under its products. Its changes between like molecules are 83% off, and too few are clear for a verdict.", "notes": ["The saddle is a singlet, and leads to products of that spin or to their complex. Reaching the triplet product needs a change of spin, and a saddle in that spin may lie lower."], "from_the_separate_reactants_to_the_saddle_without_tunnelling": {"enthalpy_at_298_K_kJ_per_mol": {"ωB97M-V": 254.8, "PBE0-D3(BJ)": 230.0, "r²SCAN-D4": 220.5, "ωB97M(2)": 260.5, "CCSD(T)": 245.2}, "agreement": "The 5 values agree on its sign. They span 40 kJ/mol, or 16% of ωB97M-V's.", "its_parts_kJ_per_mol": {"ωB97M-V electronic energy": 263.1, "spin–orbit shift": 0.0, "PBE0-D3(BJ) zero-point energy": -7.8, "heating to 298 K": -0.6}, "PBE0-D3(BJ)_entropy_at_298_K_J_per_mol_K": -5, "ωB97M-V_Gibbs_energy_at_1_bar_kJ_per_mol": {"298 K": 256, "500 K": 257, "700 K": 257}, "D3(BJ)_dispersion's_part_of_PBE0's_value_kJ_per_mol": -0.1}, "saddle_in_PBE0-D3(BJ)": {"imaginary_wavenumber_cm⁻¹": 490, "breaking": [{"bond": "P–H", "length_Å": 2.031, "order": 0.11}, {"bond": "P–C", "length_Å": 1.901, "order": 0.89}], "forming": [{"bond": "C–H", "length_Å": 1.137, "order": 0.77}], "moving_hydrogen's_intrinsic_charge_e": 0.23, "centre's_intrinsic_charge_e": 0.03, "atoms_Å": "P 0.000 0.000 0.000; H -0.238 1.375 -0.289; H 0.396 0.761 1.841; C -0.430 -1.021 2.613; C -1.346 -1.349 3.573; C -2.437 -0.514 3.845; C -2.577 0.692 3.138; C -1.693 1.045 2.163; C -0.579 0.179 1.802; H 0.421 -1.665 2.422; H -1.217 -2.263 4.141; H -3.153 -0.783 4.610; H -3.403 1.353 3.371; H -1.813 1.976 1.622"}}, "rates": {"method": "Transition-state theory for this one path, with no tunnelling or recrossing. It's capped where the step or its reverse would outrun the collisions of hard spheres 5 Å across. No saddle in the product's spin was searched, nor the crossing to it, so the real rate may be higher or lower by powers of ten. It's the forward rate alone, in the high-pressure limit, so a small molecule at a reactor's pressure can be far slower, and a surface far faster. The rates aren't checked against measurements, and an error of 10 kJ/mol changes one 8-fold at 300 °C. The methods share their entropies, whose error can be tenfold too, and isn't in the spread.", "200 °C": {"log10_of_the_rate_per_s": {"ωB97M-V": -15.3, "PBE0-D3(BJ)": -12.6, "r²SCAN-D4": -11.5, "ωB97M(2)": -16.0, "CCSD(T)": -14.3}, "spread_across_methods_in_powers_of_ten": 4.4, "in_ωB97M-V": {"set_by": "the saddle", "ΔH_kJ_per_mol": 255, "log10_of_the_prefactor_of_exp(−ΔH/RT)_per_s": 12.8}}, "300 °C": {"log10_of_the_rate_per_s": {"ωB97M-V": -10.3, "PBE0-D3(BJ)": -8.0, "r²SCAN-D4": -7.2, "ωB97M(2)": -10.8, "CCSD(T)": -9.4}, "spread_across_methods_in_powers_of_ten": 3.6, "in_ωB97M-V": {"set_by": "the saddle", "ΔH_kJ_per_mol": 255, "log10_of_the_prefactor_of_exp(−ΔH/RT)_per_s": 12.9}}, "400 °C": {"log10_of_the_rate_per_s": {"ωB97M-V": -6.8, "PBE0-D3(BJ)": -4.8, "r²SCAN-D4": -4.1, "ωB97M(2)": -7.2, "CCSD(T)": -6.0}, "spread_across_methods_in_powers_of_ten": 3.1, "in_ωB97M-V": {"set_by": "the saddle", "ΔH_kJ_per_mol": 254, "log10_of_the_prefactor_of_exp(−ΔH/RT)_per_s": 13.0}}}, "species": [{"species": "PH2Ph", "name": "phenylphosphine", "formula": "C6H7P", "spin": "singlet", "starts_relaxed": {"by the learned potential": 24, "by DFT, until clearly higher": 1}, "in_PBE0-D3(BJ)": {"bonds_to_the_centre": [{"ligand": "H", "count": 2, "distances_Å": {"P–H": 1.421}, "bond_order": 0.97, "relaxed_force_constant_N_per_m": 326, "ligand's_intrinsic_charge_e": -0.01}, {"ligand": "Ph", "count": 1, "distances_Å": {"P–C": 1.834}, "bond_order": 0.99, "relaxed_force_constant_N_per_m": 304, "ligand's_intrinsic_charge_e": -0.16}], "angles_degrees": {"C–P–H": [98], "H–P–H": [93]}, "centre's_charge_e": {"intrinsic": 0.17, "Bader": 1.54}, "dipole_moment_D": 1.36, "highest_filled_level_eV": -7.34, "orbital_gap_eV": 6.48, "zero_point_energy_kJ_per_mol": 285.0, "entropy_at_298_K_J_per_mol_K": 345, "strongest_harmonic_infrared_bands_[cm⁻¹,km/mol]": [[717, 23], [745, 63], [818, 50], [2391, 101], [3204, 20]], "atoms_Å": "P 0.000 0.000 0.000; H -0.937 0.337 -1.013; H 0.236 1.362 0.327; C -1.094 -1.597 1.982; C -1.972 -1.943 3.000; C -2.965 -1.058 3.387; C -3.079 0.173 2.753; C -2.205 0.514 1.735; C -1.201 -0.368 1.336; H -0.314 -2.288 1.683; H -1.876 -2.903 3.491; H -3.651 -1.324 4.182; H -3.854 0.868 3.054; H -2.301 1.475 1.244"}}, {"species": "PH", "name": "phosphorus monohydride", "formula": "HP", "spin": "triplet", "⟨S²⟩_in_ωB97M-V": 2.004, "spins_tried": ["singlet", "triplet"], "starts_relaxed": {"by the learned potential": 18, "by DFT, until clearly higher": 2}, "in_PBE0-D3(BJ)": {"bonds_to_the_centre": [{"ligand": "H", "count": 1, "distances_Å": {"P–H": 1.427}, "bond_order": 1.0, "relaxed_force_constant_N_per_m": 323, "ligand's_intrinsic_charge_e": 0.02}], "centre's_charge_e": {"intrinsic": -0.02, "Bader": 0.52}, "centre's_intrinsic_spin_population": 2.04, "dipole_moment_D": 0.44, "highest_filled_level_eV": -7.4, "orbital_gap_eV": 4.52, "zero_point_energy_kJ_per_mol": 14.2, "entropy_at_298_K_J_per_mol_K": 196, "strongest_harmonic_infrared_bands_[cm⁻¹,km/mol]": [[2372, 63]], "atoms_Å": "P 0.000 0.000 0.000; H -0.622 0.498 1.184"}}, {"species": "C6H6", "name": "benzene", "formula": "C6H6", "smiles": "c1ccccc1", "spin": "singlet"}], "notes_on_the_results": {"doubts": ["In ωB97M-V, the saddle is a mixture of spins (⟨S²⟩ is 0.78, against 0.00 for a pure singlet), and its energy isn't corrected for that.", "In PBE0-D3(BJ), PH2Ph keeps 1 stray imaginary mode, of up to 47i cm⁻¹, which pushing the atoms that way didn't remove.", "CCSD(T) is unsure for the saddle, whose T1 diagnostic is 0.045."]}, "run_times": ["search over shapes, conformers and spins, with the learned potential OrbMol-v2, 3 runs (2 to 14 atoms): 19 to 34 s each on 4 vCPUs (AMD EPYC, Intel Xeon).", "PBE0-D3(BJ) relaxations and vibrations, in the DFT code, 3 runs (2 to 14 atoms): 7 to 110 s each on 4 vCPUs (AMD EPYC).", "single points in four functionals, with PBE0's charges and bond orders, in the DFT code, 4 runs (2 to 14 atoms): 8 to 150 s each on 4 vCPUs (AMD EPYC).", "CCSD(T) in a triple-zeta basis, and MP2 in a quadruple-zeta one, in the DFT code, 3 runs (12 to 14 atoms): 21 to 136 s each on 16 vCPUs (AMD EPYC, Intel Xeon).", "CCSD(T) in a triple-zeta basis, and MP2 in a quadruple-zeta one, in the DFT code (2 atoms): 4 s on 4 vCPUs (AMD EPYC).", "search for the saddle point, with the learned potential OrbMol-v2 (14 atoms): 356 s on 4 vCPUs (AMD EPYC).", "PBE0-D3(BJ) saddle search and vibrations, in the DFT code (14 atoms): 377 s on 4 vCPUs (AMD EPYC)."]}